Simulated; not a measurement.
{"formula": "MgCr2O4", "space_group": "Fd-3m", "property": "relaxed structure and ground state", "method": {"name": "r²SCAN", "program": "VASP 6.6.1", "in_general": "The crystal is relaxed with density functional theory in VASP, a plane-wave PAW code, using r²SCAN, a meta-GGA functional, with spin. DFT starts from a learned potential's guess (PET-MAD or PET-OMat) where that lies near the starting structure, and from the starting structure too where the guess goes far. A few collinear magnetic orders are tried wherever a moment survives, and the relaxation keeps the starting symmetry unless such an order lowers it. All this is at 0 K, for perfectly ordered crystals, without zero-point energy, spin–orbit coupling, a Hubbard U or long-range dispersion forces. VASP gives the energies, forces and stresses, and our own optimiser moves the atoms and the cell, with the stress corrected for the finite cutoff."}, "structure": {"origin_choice": 2, "cell": {"a": 8.331}, "sites": [["Mg", "8a", 0.125, 0.125, 0.125], ["Cr", "16d", 0.5, 0.5, 0.5], ["O", "32e", 0.2609, 0.2609, 0.2609]], "relaxed_in": "r²SCAN", "starting_structure": "a measured one from the Crystallography Open Database", "before_relaxation": {"space_group": "Fd-3m", "origin_choice": 2, "cell": {"a": 8.327}, "sites": [["Mg", "8a", 0.125, 0.125, 0.125], ["Cr", "16d", 0.5, 0.5, 0.5], ["O", "32e", 0.2589, 0.2589, 0.2589]]}}, "values": {"volume_Å3_per_atom": 10.33, "density_g_per_cm3": 4.42, "formation_energy_eV_per_atom": -2.657, "cohesive_energy_eV_per_atom": 5.5, "band_gap_eV": 2.81, "least_direct_gap_eV": 2.81, "magnetic_order": "antiferromagnetic", "net_spin_moment_μB_per_formula_unit": 0.0, "largest_atomic_spin_moment_μB": 2.41}, "measured": ["Measured at an unlisted temperature: a = 8.329 Å (Tarantino et al., IUCrJ, 2016; COD 1543900). The relaxed volume is 0.1% larger. In the measured cell, the relaxed fractional coordinates put every atom within 0.01 Å of its measured place.", "The calculation began from the structure of COD 1533115 (Ehrenberg et al., Powder Diffraction 17, 230, 2002)."], "notes_on_the_results": {"notes": ["Relaxed MgCr₂O₄: space group Fd-3m, 14 atoms in the primitive cell, 10.33 Å³ per atom, 4.42 g/cm³", "Neighbours: Mg has 4 O at 1.96 Å [MgO₄ tetrahedron]. Cr has 6 O at 2.00 Å [CrO₆ octahedron, angles 85 to 95°]. O has 1 Mg at 1.96 Å and 3 Cr at 2.00 Å. The shortest Cr–Cr distance is 2.95 Å, Mg–Cr 3.45 Å and Mg–Mg 3.61 Å.", "Formation energy: −2.657 eV per atom, from hcp Mg (space group P6_3/mmc), antiferromagnetic bcc Cr (space group Im-3m) and O₂ molecules.", "Cohesive energy: 5.50 eV per atom, from free atoms. The elements' own are Mg 1.71, Cr 3.47, O 2.81.", "Magnetism: antiferromagnetic, with no net moment. Spins are opposed in 2/3 of the Cr–Cr pairs at 2.95 Å. The spins form (210) layers 0.9 Å apart, two up and two down. The moments within atomic spheres, whose radii are about 0.4 of each atom's shortest bond and so grow with it, are Cr ±2.41 μB.", "This is the lowest state found from six collinear starts. On the structure relaxed from parallel spins, rougher runs with fewer k-points give the states these energies in meV per Cr, by the share of Cr–Cr pairs that are opposed: this order (2/3 at 2.95 Å and 1/3 at 5.11 Å), −36; 2/3 at 2.95 Å and 2/3 at 5.11 Å, −34; half at 2.95 Å and half at 5.11 Å, −26; 1/3 at 2.95 Å and 2/3 at 5.11 Å, −18.3; parallel, 0. With each relaxed and with the full k-points, this state lies 40 meV per Cr below parallel spins. The list leaves out the state without moments, which lies at +2287.", "This order strains the crystal by up to 0.4% and shifts atoms by up to 0.01 Å, which is averaged out in the structure above.", "Band gap (r²SCAN): 2.81 eV, direct. That is in the zone of the magnetic cell, which is twice as large as the crystal's primitive cell and folds its bands."]}, "run_times": {"this_calculation": ["The learned potential PET-OMat, first guess at the structure, which DFT may not use (14 atoms): 10 s on 4 vCPUs (Intel Xeon).", "VASP, r²SCAN single point, 9 runs: from 84 s (14 atoms, 3×3×3 k-mesh, light settings) to 15 min (28 atoms, 32 k-points, spin-polarised, light settings) on 4 vCPUs (AMD EPYC), summing to 51 min.", "VASP, r²SCAN single point (28 atoms, 64 k-points, spin-polarised): 7.5 min on 16 vCPUs (Intel Xeon).", "The learned potential PET-OMat, finite-difference Hessian to precondition DFT's relaxation, 2 runs: 8 s (14 atoms) and 8 s (28 atoms) on 4 vCPUs (Intel Xeon).", "VASP, r²SCAN relaxation (14 atoms, 3×3×3 k-mesh, spin-polarised, 2 steps): 4.3 min on 4 vCPUs (AMD EPYC).", "VASP, r²SCAN relaxation (28 atoms, 3×3×3 k-mesh, spin-polarised, 3 steps): 9.6 min on 16 vCPUs (AMD EPYC).", "VASP, r²SCAN single point with band energies (28 atoms, 64 k-points, bands at 106 k-points, spin-polarised): 57 min on 16 vCPUs (AMD EPYC).", "Together these used 23 vCPU-hours."]}}